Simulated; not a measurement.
{"step": "SiI2CH2CHCH2* → CH2CHCH2* + SiI2*", "face": "IrSi(011)", "about": "Part of a network of reactions for the thermal atomic layer deposition of IrSi on itself. The slab was cut from the crystal at rev-vdW-DF2's lattice (a = 5.556, b = 3.295, c = 6.265 Å), and is 7.4 Å thick, with its lowest 50% of atoms held and Si outermost. In rev-vdW-DF2 it had the lowest surface energy, by only 1 to 3%, of 38 endings of 9 low-index faces that aren't polar, each in its smallest cell, at chemical potentials midway between those of the film's equilibria with its two neighbouring solids. In rev-vdW-DF2's tests of this slab with Cl, CO and an adatom, a finer k-mesh than the energies' moved an energy of adsorption by up to 0.03 eV (1.6%), and more held layers by 0.07 eV (4.1%), where the percentages are of those energies' mean size.", "method": "Plane-wave PAW DFT in our DFT code. rev-vdW-DF2 made the structures and vibrations, from starts that learned potentials proposed, and r²SCAN+rVV10, optB88-vdW and RPBE are single points on those structures. optB88-vdW is close kin to rev-vdW-DF2, so their agreement shows little, and RPBE has no dispersion, so it binds large fragments too weakly. A star marks what is adsorbed. Each fragment is alone in its cell on a clean face, where a film that grows is crowded and rough. Energies are electronic, with no zero-point energy unless they say so. The slab is Ir48Si48, with its lowest 48 atoms held, in a cell of 1.57 nm² by 25 Å, with a dipole correction. Its k-mesh is 2×2 shifted for structures and 2×2 shifted for energies, which are extrapolated from a Gaussian smearing of 0.2 eV. Each energy had a search for lower electronic states. rev-vdW-DF2's also tested for a magnet, and the other methods have spin only where it found one. Wavenumbers are with the slab held still, so by the reduced mass the stretch of a bond to one of its atoms is too low, by up to about half where that atom is much the lighter. Reactants and products are each at their lowest found, and apart, from runs that aren't among those timed here. Atoms count as bonded within 1.22 times the sum of their covalent radii plus 0.1 Å, and hollows of different stacking aren't told apart.", "search": "The learned potential PET-MAD began 18 scans and 40 guesses with the bonds half made, and refined the lowest, which it also tried at 24 other places. Another learned potential climbed from 32 copies of the lowest tops. DFT tried 2 of the lowest paths, and a lower one may exist. Moves between sites and conformers are taken to be faster than the step. One calculator jumped between all these structures, which is the likely cause of any warning on its trajectory's energy.", "known_errors": ["Against 15 barriers of small molecules on Ru, Rh, Ir and NiAl, derived from measurements (three are those of functionals that match molecular beams, one of them RPBE), the mean absolute error was 0.41 eV (46% of the mean size) in rev-vdW-DF2, 0.50 (55%) in r²SCAN+rVV10, 0.35 (39%) in optB88-vdW and 0.16 (18%) in RPBE. On average rev-vdW-DF2 put the 7 from the gas 0.56 eV (77%) too low, the 5 splittings on the surface 0.29 eV (31%) too low and the 3 recombinations 0.28 eV (22%) too high. In rev-vdW-DF2, 29 differences between them of over 0.2 eV (0.87 on average) were 58% off, and 86% had the right sign. So rev-vdW-DF2 missed our pass mark (0.2 eV and 25%, with differences under 50% off and 85% right in sign). RPBE met it. Trends between faces are barely tested. No measured case had a halogen, a precursor or a large ligand, or was on Mo or a silicide.", "A random 162 steps were searched again on PET-MAD alone, about three times as hard and from another seed. In rev-vdW-DF2 its top was over 0.1 eV lower (about 14% of a typical barrier) in 24, and that much higher in 11. Only 10 of the lower ones were converged saddles that lead to the products, and those were at most 0.5 eV lower.", "As a test of the program alone, VASP made r²SCAN+rVV10 single points on the same structures for 1099 steps of smaller fragments without spin. Its barriers differed from our DFT code's by a mean 0.004 eV (0.6% of their mean size), and by at most 0.03."], "outcome": "The top is a saddle that was converged on DFT's forces, with a negative curvature along its mode. DFT relaxations from its two sides gave the structures before and after it. Those could stop at 0.05 eV/Å, so either may be a shelf and no true minimum.", "top_above_the_reactants_eV": {"rev-vdW-DF2": 1.28, "r²SCAN+rVV10": 1.5, "optB88-vdW": 1.35, "RPBE": 1.51, "range": "0.23 eV, 16% of their mean size (0.22 eV without RPBE)"}, "reaction_energy_eV": {"rev-vdW-DF2": -0.38, "r²SCAN+rVV10": -0.48, "optB88-vdW": -0.28, "RPBE": -0.38, "range": "0.20 eV, 53% of their mean size (0.20 eV without RPBE)", "signs": "agree"}, "rates": {"about": "By transition-state theory, at kT/h over the highest in free energy of the top and the two sides, with no tunnelling, diffusion or count of equivalent paths. Where two fragments meet, a constant is per site, and is to be multiplied by both coverages. The adsorbate's atoms vibrate harmonically on a rigid slab, with imaginary modes and those under 50 cm⁻¹ raised to that, which understates the entropy of what is loosely bound.", "°C": [200, 300, 400], "forward": {"rev-vdW-DF2_zero_point_change_to_the_top_eV": -0.06, "rev-vdW-DF2_prefactor_over_the_top_at_300_°C_per_s": "4.3e+13", "log10_rate_constant_per_s": {"rev-vdW-DF2": [0.6, 2.9, 4.6], "r²SCAN+rVV10": [-1.8, 1.0, 3.0], "optB88-vdW": [-0.2, 2.3, 4.0], "RPBE": [-1.9, 0.9, 2.9], "range": [2.5, 2.0, 1.7], "range_without_RPBE": [2.4, 1.9, 1.6]}}, "backward": {"rev-vdW-DF2_zero_point_change_to_the_top_eV": -0.04, "rev-vdW-DF2_prefactor_over_the_top_at_300_°C_per_s": "3.2e+13", "log10_rate_constant_per_s": {"rev-vdW-DF2": [-3.7, -0.6, 1.5], "r²SCAN+rVV10": [-7.1, -3.5, -0.9], "optB88-vdW": [-3.5, -0.5, 1.7], "RPBE": [-6.2, -2.7, -0.2], "range": [3.6, 3.0, 2.6], "range_without_RPBE": [3.6, 3.0, 2.6]}}}, "in_rev-vdW-DF2": {"apart": {"SiI2CH2CHCH2*": "C to 1 Si (×2); Si to 1 Ir; I to 1 Si", "CH2CHCH2*": "C to 1 Si (×2); C to 1 Ir", "SiI2*": "Si to 2 Ir; I to 1 Si"}, "along_the_path": {"before": {"eV_against_the_top_on_the_structures_mesh": -0.85, "parting_C6–Si9_Å": 1.95, "bonded": "C to 1 Ir; C to 1 Si; Si to 2 Ir; I to 1 Ir; I to 1 Si"}, "top": {"eV_against_the_top_on_the_structures_mesh": 0.0, "parting_C6–Si9_Å": 2.78, "bonded": "C to 1 Ir; C to 1 Si; Si to 2 Ir; I to 1 Ir; I to 1 Si"}, "after": {"eV_against_the_top_on_the_structures_mesh": -1.15, "parting_C6–Si9_Å": 3.82, "bonded": "C to 1 Ir (×2); C to 1 Si; Si to 2 Ir; I to 1 Si"}}, "at_the_top": {"bonds_to_the_slab_Å": {"C1–Ir(s)": [2.22], "C4–Si(s)": [2.21], "Si9–Ir(s)": [2.39, 2.4], "I10–Ir(s)": [2.98], "I11–Si(s)": [2.66]}, "own_bonds_Å": {"C1–C4": 1.51, "C4–C6": 1.4, "Si9–I10": 2.68, "Si9–I11": 2.9}, "bader_charge_e": -0.04, "bader_charges_e": {"C1": -0.1, "C4": -0.26, "C6": -0.09, "Si9": 0.91, "I10": -0.3, "I11": -0.37}, "work_function_eV": {"clean": 4.95, "with_it": 4.64}, "d_band_centre_of_the_bonded_atoms_when_clean_eV": -2.11, "largest_move_of_a_slab_atom_Å": 0.17, "wavenumbers_cm-1": "195i 28 37 40 57 74 104 108 145 197 205 229 314 347 412 468 603 743 785 841 879 996 1051 1126 1204 1341 1405 1455 2964 2997 3031 3047 3142", "structure_Å": "C1 0.00 0.00 1.52; H2 1.08 0.16 1.56; H3 -0.25 -0.96 2.00; C4 -0.72 1.16 2.15; H5 -0.09 1.98 2.52; C6 -1.97 1.01 2.77; H7 -2.31 1.74 3.50; H8 -2.48 0.04 2.76; Si9 -4.04 2.05 1.25; I10 -3.23 4.38 2.30; I11 -6.45 1.37 2.72; Ir(s) -0.41 -0.18 -0.66; Si(s) -1.04 2.05 0.14; Ir(s) -5.08 2.76 -0.79; Ir(s) -3.06 0.85 -0.57; Ir(s) -3.42 5.29 -0.53; Si(s) -7.04 1.59 0.14"}}, "run_times": ["a search for a fragment's poses with the learned potential PET-MAD (107 atoms): 1,007 s on 16 vCPUs (Intel Xeon).", "a search for a step's saddles with the learned potential PET-MAD (107 atoms): 1,959 s on 16 vCPUs (Intel Xeon).", "rev-vdW-DF2 search for a saddle and its ends in our DFT code, with the learned potential PET-MAD choosing the steps (107 atoms): 1,479 s on 16 vCPUs (AMD EPYC).", "rev-vdW-DF2 relaxation of a slab in our DFT code (96 atoms): 55 s on 16 vCPUs (AMD EPYC).", "rev-vdW-DF2 single point on a slab in our DFT code, with a search for lower electronic states, 3 runs (96 to 107 atoms): 29 to 557 s each on 16 vCPUs (AMD EPYC).", "r²SCAN+rVV10 single point on a slab in our DFT code, with a search for lower electronic states, 2 runs (96 to 107 atoms): 116 to 241 s each on 16 vCPUs (AMD EPYC, Intel Xeon).", "optB88-vdW single point on a slab in our DFT code, with a search for lower electronic states, 2 runs (96 to 107 atoms): 31 to 41 s each on 16 vCPUs (AMD EPYC).", "RPBE single point on a slab in our DFT code, with a search for lower electronic states, 2 runs (96 to 107 atoms): 21 to 37 s each on 16 vCPUs (AMD EPYC).", "searches for saddles and their ends with a learned potential, and not DFT (107 atoms): 23 s on one shared H100.", "rev-vdW-DF2 force constants of an adsorbate by finite differences in our DFT code, 2 runs (107 atoms): 542 to 780 s each on 16 vCPUs (AMD EPYC)."]}